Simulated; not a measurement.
{"formula": "SrBe3O4", "space_group": "P-62c", "property": "point defect", "of": {"defect": "Li on Be's site", "site": ["Be", "4f", "1/3", "2/3", 0.5711]}, "method": {"name": "r²SCAN supercell at one k-point, searched from several starting structures in PBEsol, corrected for its size, and set against HSE06's band edges", "program": "VASP 6.6.1, with our DFT code for the band edges and the permittivity, and pydefect 0.10.1 for the correction", "known_error": "Twenty-four acceptors' levels were 0.26 eV from measured ones on average, and mostly too deep, and localised holes were up to 0.8 eV too deep; formation energies were 0.5 eV off for Schottky and Frenkel pairs, nearly all in halides, and a like calculation of neutral oxygen vacancies was 0.8 eV off."}, "notes": ["The remaining notes are on the crystal's structure and ground state.", "The gap in r²SCAN is typically 20 to 30% too narrow, by our tests."], "caution": "Some of these results are doubtful; see the notes after them.", "values": {"host_band_gap_eV": 5.72, "stable_charges": [0, -1], "further_charges_may_be_stable": true, "transition_levels": [{"charges": "0/-1", "above_valence_band_eV": 1.54, "below_conduction_band_eV": 4.18, "kind": "hole localised at the defect"}], "formation_energy_with_fermi_level_at_valence_band_top_eV": {"+1": 1.63, "0": 1.6, "-1": 3.15}, "formation_energy_with_fermi_level_in_mid_gap_eV": 0.28, "growth_for_these_energies": {"favours_the_defect": "most", "chemical_potentials_from_elements_at_0_K_eV": {"Li": -2.45, "Be": -4.89}, "in_equilibrium_with": ["O₂ gas at 1000 K and 1 bar", "solid SrO from the Materials Project", "solid Li₂SrBe₄O₆ from OQMD"]}, "unpaired_electrons": {"0": 1, "-1": 0}, "capture_of_a_carrier": {"charge_before": 0, "captures": "electron", "zero_phonon_line_eV": 4.18, "relaxation_energy_eV": 1.45, "mean_phonon_energy_meV": 72, "huang_rhys_factor": 20.2, "classical_barrier_to_nonradiative_capture_eV": 1.29, "emission_peak_if_radiative_eV": 2.74, "emission_width_at_300_K_eV": 0.81}}, "structure": {"cell": {"a": 4.587, "c": 8.917}, "sites": [["Sr", "2c", "1/3", "2/3", 0.25], ["Be", "2a", 0, 0, 0], ["Be", "4f", "1/3", "2/3", 0.5711], ["O", "2d", "2/3", "1/3", 0.25], ["O", "6g", 0.3344, 0, 0]], "relaxed_in": "r²SCAN", "starting_structure": "a measured one from the Crystallography Open Database"}, "ground_state": {"method": "r²SCAN", "program": "our DFT code", "energy_above_hull_meV_per_atom": 0, "magnetic_order": "none"}, "notes_on_the_results": {"notes": ["Charges from +3 to −1 were calculated, in a supercell of 112 atoms whose images lie 10.0 Å apart. There, at one mean-value k-point, away from Γ, VASP relaxed 18 defect structures with PBEsol, and then, with r²SCAN, the best at each charge that the defect held. A relaxation stops, often at its first step in the second functional, once it is predicted to gain under 4 meV more in the first or 8 meV in the second, and that gain is counted. One that runs out of steps may have up to 50 meV left. The size correction (after Kumagai and Oba) uses a static permittivity of 8.0 to 8.8 by axis. Of two sites it is on the one that is lowest at a charge of −1, by 0.02 eV in PBEsol. Its other charges were started only there, and on another site its levels may differ.", "Aligned by the mean electrostatic potential, HSE06's valence-band top lies 0.81 eV below r²SCAN's, and its conduction-band bottom 0.27 eV above r²SCAN's, whose gap is 4.65 eV with the supercell's settings. Unless it is said below, a deep level stays put while those edges move, so its depth changes by that edge's shift.", "At the level (0/−1) the hole is localised on a single O (one with 1 Be, 1 Li and 3 Sr neighbours). Its energy is taken from the orbital that it empties, in the distorted cell with that orbital filled, since r²SCAN would spread it out, and moves with the valence-band top from r²SCAN to HSE06. It isn't known whether the defect can turn positive, since no starting structure put a second hole into the first one's distortion.", "At a charge of −1, it has 4 O at 1.79 to 1.84 Å, where Be had 4 O at 1.59 to 1.65 Å. At a charge of 0 the defect has the localised hole. 63% of its orbital is on one O, with 22% on another O nearby. The first O's bond to Be, of 1.55 Å, lengthens by 0.04 Å, its bond to Li, of 1.79 Å, lengthens by 0.07 Å, and its 3 bonds to Sr, of 2.57 to 2.60 Å, change by between −0.06 and +0.54 Å. The O moves 0.38 Å relative to those neighbours.", "At a charge of +1 it or the atoms near it can rearrange, but the best such structure that was found misses being stable by 0.02 eV where it comes nearest: it has 4 O at 1.76 to 1.95 Å, where Be had 4 O at 1.59 to 1.65 Å, and one O atom has moved 1.6 Å off its site, and two O have formed a bond of 1.51 Å.", "At a charge of 0 the defect can capture an electron from the conduction-band bottom, which frees 4.18 eV. The atoms then move, by 4.0 amu^½ Å in mass-weighted distance, and give 1.45 eV to phonons, so the emission peaks at 2.74 eV. Of that relaxation, 0.40 eV is the correction for the cell's size, mostly for the ions' polarisation beyond it. The motion and its forces are only those within the cell. By the forces that set off that motion, the phonons' mean energy is 72 meV, and so the Huang–Rhys factor is 20. That makes the band 0.76 eV wide at half its height in the cold, and 0.81 eV at 300 K. The two states' parabolas cross 1.3 eV up, which is the classical barrier to capture without light. Any error in HSE06's gap passes into these energies. Stiff modes rule the phonons' mean energy, so the Huang–Rhys factor is a lower bound. In our tests in GaN, this method's emission peaks were 0.15 to 0.9 eV too low.", "At a charge of +2, r²SCAN's own state would be stable. It is left out, since this method can't put a further hole's energy on the same footing as the trapped first one's, so the defect may well turn positive.", "These further numbers aren't settled. A state at a charge of +2 isn't counted, since this method can't put a further, loosely held hole on the same footing as the trapped first one. If it is counted, then by r²SCAN's own states, at +2, +1, 0 and −1, without the trapped one, (+2/+1) lies 0.27 eV above the valence-band top.", "By this method a hole also traps itself in the perfect crystal, by 0.70 eV, so no more than the rest of its depth binds it to the defect.", "O₂ is taken as no richer than at 1000 K and 1 bar, and all else is at 0 K. With the Fermi level less than 2.58 eV below the conduction-band bottom its energy is below zero, so it would form until it had pushed the Fermi level back.", "Only the nearest neighbours are listed, so longer bonds may be left out. HSE06 often makes so wide a gap too narrow, by a few tenths of an eV or, in the widest, by over 2 eV, so levels may lie further from one edge or both than is given, and one just inside the true gap may be missed. The edges' error also passes into the formation energies of charged states, and of those with a shallow or localised carrier."]}, "run_times": {"this_property": ["Our DFT code, r²SCAN single point (16 atoms, 75 k-points): 10 s on 4 vCPUs (AMD EPYC).", "Our DFT code, HSE06 single point with band energies (16 atoms, 48 k-points, bands at 1 k-point): 12 s on 16 vCPUs (AMD EPYC).", "Our DFT code, r²SCAN single point with band energies (16 atoms, 196 k-points, bands at 4 k-points): 14 s on 4 vCPUs (Intel Xeon).", "Our DFT code, r²SCAN DFPT Γ-point phonons, permittivity and Born charges with their ground state (16 atoms, 75 k-points, further k-points of its own for the field's response): 21 s on 16 vCPUs (AMD EPYC).", "pydefect, finite-size charge corrections, 27 runs: 2 to 9 s each on 4 vCPUs (AMD EPYC), summing to 94 s.", "Its runs, timed or not, include those on the perfect crystal, and any on an element, but not those behind its hull of competing phases."]}}